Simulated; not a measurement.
{"formula": "ThI2Cl2", "space_group": "C2/m", "property": "one free layer's structure and bands, and the energy to peel it off the crystal", "method": {"name": "r²SCAN+rVV10, with HSE06 for the gap that is marked so", "program": "dft", "known_error": "In our tests its exfoliation energies lay within the wide scatter of measurements for three crystals and 35% under the one measurement for a fourth, the gaps of 11 monolayers were on average a fifth narrower than tunnelling spectra give on a substrate (which itself narrows them), and the ionisation energies of three dichalcogenides were within 0.15 eV of the usual values on a substrate, so that with the narrow gaps their affinities came out 0.4 to 0.6 eV too large, while wide-gap BN's ionisation energy was 1.5 eV too small. Those tests were all without HSE06."}, "notes": ["Here k is in the reciprocal vectors of the layer's cell.", "The layer's other figures leave out spin–orbit coupling.", "The shortest contact between the crystal's layers is I–I.", "The layer was relaxed with about 14 Å of vacuum between its images, keeping its symmetry, and wasn't tested for distortions or unstable vibrations. Its cell is converged to about 0.3% by its stress, with any steps made between relaxations in fixed cells.", "The space group and the ground state are the bulk crystal's, as are the sizes of the errors in the later notes, though their warnings about the method hold for the layer too.", "The remaining notes are on the crystal's structure and ground state.", "The gap of a halide in r²SCAN+rVV10 is typically 25 to 35% too narrow, by our tests.", "With spin–orbit coupling a gap in r²SCAN+rVV10 is usually too narrow, so it needn't be nearer the real one than the gap without."], "caution": "Some of these results are doubtful; see the notes after them.", "structure": {"free_layer": {"layer_group_in_its_standard_setting": "c2/m11", "cell": {"a": 7.12, "b": 7.12, "gamma": 105.75}, "columns": ["element", "x", "y", "height_Å"], "atoms": [["Th", 0.295, 0.705, -0.496], ["Th", 0.705, 0.295, 0.496], ["I", 0.1486, 0.8514, -2.923], ["I", 0.545, 0.455, -2.071], ["I", 0.455, 0.545, 2.071], ["I", 0.8514, 0.1486, 2.923], ["Cl", 0.0461, 0.3321, -0.96], ["Cl", 0.6679, 0.9539, -0.96], ["Cl", 0.3321, 0.0461, 0.96], ["Cl", 0.9539, 0.6679, 0.96]], "relaxed_in": "r²SCAN+rVV10"}, "bulk_crystal": {"cell": {"a": 11.375, "b": 8.561, "c": 7.774, "beta": 92.63}, "sites": [["Th", "4i", 0.2036, 0, 0.4343], ["I", "4i", 0.0536, 0, 0.7625], ["I", "4i", 0.3381, 0, 0.1186], ["Cl", "8j", 0.1395, 0.3114, 0.3752]], "relaxed_in": "r²SCAN+rVV10", "starting_structure": "a calculated one, made by putting other elements into a structure from the Materials Project or the Crystallography Open Database and relaxing it with the learned potential PET-OMat"}}, "values": {"exfoliation_energy_meV_per_Å2": 10.8, "exfoliation_energy_meV_per_atom": 53, "layer_band_gap_eV": 3.05, "layer_gap_is_direct": true, "layer_valence_top_at": "k = (0.5, −0.5)", "layer_conduction_bottom_at": "k = (0.5, −0.5)", "layer_band_gap_hse06_eV": 3.74, "layer_band_gap_with_spin_orbit_eV": 2.89, "layer_ionisation_energy_eV": 7.05, "layer_electron_affinity_eV": 3.99, "layer_magnetic_order": "none", "layer_thickness_between_outermost_nuclei_Å": 5.85, "layer_strain_when_freed_percent": {"least": -0.2, "greatest": 0.4}, "layer_spacing_in_the_crystal_Å": 7.77, "shortest_contact_between_layers_Å": 3.94}, "ground_state": {"method": "r²SCAN+rVV10", "program": "dft", "energy_above_hull_meV_per_atom": 29, "magnetic_order": "none"}, "notes_on_the_results": {"notes": ["Where the edges lie is less sure than the gap, since other valleys may come close.", "In HSE06, by the DFT code, at the same positions and without spin–orbit coupling, the layer's gap is 3.74 eV, direct or nearly so. The crystal's gap in HSE06 is 3.70 eV.", "In the DFT code's r²SCAN+rVV10, the layer's gap is 2.89 eV with spin–orbit coupling and 3.05 eV without."]}, "run_times": {"this_property": ["r²SCAN+rVV10 single point, 8 runs (10 atoms): from 18 s (9 k-points, cell with vacuum) to 28 s (4×4×4 k-mesh) on 4 vCPUs (Intel Xeon), summing to 3.0 min.", "r²SCAN+rVV10 single point, 54 runs (10 atoms, 4×4×4 k-mesh): 5 to 28 s each on 16 vCPUs, summing to 9.5 min.", "r²SCAN+rVV10 relaxation in a fixed cell, 4 runs (10 atoms, 16 k-points, cell with vacuum): from 8 s (6 steps) to 15 s (5 steps) on 16 vCPUs, summing to 45 s.", "r²SCAN+rVV10 single point with band energies, 3 runs (10 atoms, cell with vacuum): from 8 s (16 k-points, bands at 10 k-points) to 19 s (16 k-points, bands at 41 k-points) on 16 vCPUs, summing to 36 s.", "r²SCAN+rVV10 single point with band energies (10 atoms, 12 k-points, bands at 10 k-points, cell with vacuum): 29 s on 4 vCPUs (Intel Xeon).", "HSE06 single point with band energies (10 atoms, 9 k-points, bands at 2 k-points, cell with vacuum): 32 s on 32 vCPUs (Intel Xeon).", "HSE06 single point with band energies (10 atoms, 30 k-points, bands at 2 k-points): 22 s on 16 vCPUs (Intel Xeon).", "r²SCAN+rVV10+SOC single point with band energies, 2 runs (10 atoms, 9 k-points, cell with vacuum): 10 s (bands at 9 k-points) and 11 s (with a search for the band edges over many further k-points) on 16 vCPUs (AMD EPYC).", "Together these used 3.6 vCPU-hours."]}}